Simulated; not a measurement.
{"material": "amorphous Zr₃₈Ta₂₂Hf₂₀Ti₂₀ oxide", "family": "amorphous high-κ oxides", "design": {"base": "Zr", "second": "Ta", "second_percent": 22, "third": "Hf", "third_percent": 20, "fourth": "Ti", "fourth_percent": 20, "nitrogen": 0}, "nominal_atomic_percent": {"Hf": 6.43, "O": 67.85, "Ta": 7.07, "Ti": 6.43, "Zr": 12.22}, "method": "One cell of this glass, which learned potentials quenched from the melt and DFT then relaxed. One cell's values scatter about the glass's. Springs kept the hot anions from pairing. So fast a quench leaves more disorder than a real glass has, and the composition may really crystallise or unmix. VASP then calculated the cells in r²SCAN+rVV10 at one k-point, without spin. A cell counts as relaxed if no force is over 0.15 eV/Å. A learned potential proposes how the ions follow a strain or a field, and directions in which it slides are pinned. That can leave one cell's modulus a fifth too high. The moduli are Voigt's averages, an upper bound. Neighbours are counted within 1.32 times the cation's usual distance to its three nearest anions, and their means are over the cations. The mean bond length averages each kind of bond's median. The formation energy is from the elements' crystals and molecules, whose runs had their own cutoff and k-meshes, with no correction. The electrons' responses are plain r²SCAN's. The spectrum is of independent electrons on a finer mesh, with the empty bands raised by HSE06's shift. Tauc's line is fitted where α is 30,000 to 200,000 per cm, and no gap is given where it ends well below the cells' lowest transitions. The index is at 633 nm, from ε∞ in a finite field, with that spectrum's dispersion.", "check_against_measurements": {"summary": "Against measurements on dense films and bulk glasses of oxides and oxynitrides, this method's mean error, and its root-mean-square error in a change, were: density 1% low and 5% (45 cases); Young's modulus 18% low and 21% (29 cases); index 1% high and 3% (34 cases); dielectric constant κ 3% low and 37% (76 cases); Tauc gap 13% low and 23% (31 cases, and 1 with no value). Over amorphous materials of all sorts, they were 1% high and 2% for 50 bond lengths, and 1% high and 13% for 53 coordination numbers. No formation energy or thermal conductivity was compared.", "properties": {"density": {"bar": "met", "least_change_taken_as_resolved": "12%"}, "Young's modulus": {"bar": "missed, with an error in a change of 21% (23% among films), against a bar of 11% and 64% for predicting no change", "least_change_taken_as_resolved": "26%"}, "refractive index": {"bar": "missed, with an error in a change of 4.1% among films, against a bar of 3.5% and 19% for predicting no change", "least_change_taken_as_resolved": "7%"}, "dielectric constant κ": {"bar": "missed, with an error in a change of 37% (45% among films), against a bar of 15% and 90% for predicting no change", "least_change_taken_as_resolved": "57%"}, "Tauc gap": {"bar": "missed, with an error in a change of 23%, against a bar of 9% and 39% for predicting no change", "least_change_taken_as_resolved": "26%"}, "mean bond length": {"bar": "missed, with an error in a change of 2.7% among films, against a bar of 2% and 22% for predicting no change", "least_change_taken_as_resolved": "4%"}, "mean coordination number": {"bar": "missed, with an error in a change of 13% (15% among films), against a bar of 10% and 69% for predicting no change", "least_change_taken_as_resolved": "17%"}}}, "known_limit": "In the comparison with measurements, five of nine films with much La or Zr had a calculated κ of 1.6 to 1.8 times the measured one, though two of LaLuO₃ had a third too little. So a rise in κ that comes from adding either may not be real.", "atoms_in_the_cell": {"Hf": 6, "O": 68, "Ta": 8, "Ti": 6, "Zr": 12}, "density_g_per_cm3": 6.586, "youngs_modulus_gpa": 132.237, "mean_coordination": 6.188, "mean_bond_length_angstrom": 2.066, "formation_energy_ev_per_atom": -3.446, "static_dielectric_constant": 20.654, "refractive_index": 2.176, "tauc_gap_ev": 4.515, "bulk_modulus_gpa": 125.514, "shear_modulus_gpa": 49.923, "electronic_dielectric_constant": 4.552, "hse06_gap_between_levels_at_gamma_ev": 4.558, "failures": [], "structure_from_the_learned_potential": {"cubic_cell_side_angstrom": 10.809, "positions_angstrom": {"Hf": [[2.737, 0.106, 2.773], [6.613, 5.897, 2.338], [1.898, 1.054, 8.888], [8.099, 5.714, 5.805], [10.57, 5.961, 1.016], [1.154, 8.517, 9.323]], "O": [[1.752, 9.22, 2.313], [1.733, 10.627, 4.689], [9.782, 9.722, 0.475], [3.85, 6.221, 6.881], [8.755, 6.508, 7.825], [4.958, 4.89, 2.88], [6.804, 1.642, 5.907], [9.578, 1.582, 6.223], [8.014, 5.497, 3.74], [5.454, 8.508, 10.438], [10.17, 10.07, 6.011], [3.775, 1.136, 9.81], [6.06, 6.592, 8.693], [7.839, 9.969, 7.594], [4.615, 0.212, 6.241], [10.007, 3.619, 7.959], [10.011, 10.048, 3.2], [2.84, 3.946, 3.812], [10.226, 9.223, 8.4], [5.574, 3.397, 9.309], [5.559, 7.512, 3.657], [5.216, 3.039, 1.008], [8.099, 4.325, 9.764], [9.703, 7.621, 2.103], [3.663, 1.673, 4.233], [0.935, 1.231, 2.711], [4.309, 10.187, 1.288], [3.223, 8.506, 5.973], [9.092, 1.823, 3.245], [7.211, 4.249, 7.216], [10.497, 5.811, 5.921], [1.102, 6.567, 2.517], [3.942, 6.913, 1.248], [4.356, 3.419, 6.393], [10.442, 4.155, 2.579], [1.901, 4.434, 6.394], [3.092, 1.849, 1.656], [2.732, 4.253, 1.237], [5.826, 8.456, 6.48], [0.608, 7.944, 4.923], [7.898, 8.196, 9.701], [3.224, 8.104, 9.588], [6.102, 5.64, 0.29], [3.828, 5.173, 9.442], [10.684, 1.055, 8.81], [1.99, 10.22, 10.271], [6.822, 10.43, 3.872], [7.071, 7.759, 1.776], [0.902, 2.478, 5.016], [5.877, 2.252, 3.417], [1.774, 2.689, 10.083], [6.046, 5.835, 5.79], [7.941, 2.007, 0.195], [8.847, 3.765, 5.247], [8.251, 1.64, 8.345], [2.396, 1.566, 6.962], [5.042, 10.195, 8.69], [3.144, 6.621, 4.431], [2.019, 10.018, 7.805], [8.794, 6.442, 0.214], [4.358, 10.128, 3.793], [10.422, 1.641, 0.527], [7.427, 10.101, 1.258], [8.49, 7.621, 5.49], [10.665, 4.184, 0.082], [0.69, 7.11, 10.565], [1.063, 7.385, 7.628], [7.625, 4.095, 1.786]], "Ta": [[2.894, 10.319, 6.175], [4.844, 7.301, 5.442], [4.615, 6.71, 10.325], [3.974, 9.919, 10.212], [9.445, 0.088, 7.631], [0.278, 8.433, 3.123], [5.615, 0.798, 4.685], [4.252, 3.043, 2.778]], "Ti": [[7.894, 6.221, 9.376], [2.804, 2.932, 5.607], [6.843, 3.454, 0.032], [8.486, 8.453, 0.641], [7.987, 2.613, 6.814], [8.812, 3.725, 3.197]], "Zr": [[1.04, 2.804, 1.376], [9.612, 2.785, 9.766], [10.598, 0.825, 4.504], [2.963, 5.82, 2.622], [3.787, 3.167, 10.389], [10.031, 7.997, 6.601], [9.064, 0.484, 1.534], [1.915, 6.466, 6.088], [5.888, 9.298, 2.469], [10.741, 3.813, 6.203], [5.198, 4.759, 7.607], [6.404, 8.826, 8.376]]}}, "structure_relaxed_by_dft": {"cubic_cell_side_angstrom": 10.794, "positions_angstrom": {"Hf": [[2.729, 0.103, 2.75], [6.604, 5.886, 2.298], [1.897, 1.056, 8.882], [8.093, 5.718, 5.781], [10.552, 5.946, 1.053], [1.116, 8.528, 9.352]], "O": [[1.76, 9.195, 2.313], [1.731, 10.602, 4.681], [9.806, 9.693, 0.464], [3.834, 6.21, 6.879], [8.673, 6.528, 7.82], [4.969, 4.867, 2.881], [6.786, 1.608, 5.898], [9.588, 1.614, 6.219], [7.988, 5.487, 3.721], [5.442, 8.516, 10.411], [10.174, 10.065, 6.014], [3.772, 1.145, 9.785], [6.015, 6.595, 8.674], [7.837, 9.968, 7.588], [4.598, 0.202, 6.224], [10.128, 3.644, 7.987], [10.012, 10.026, 3.195], [2.834, 3.921, 3.778], [10.199, 9.229, 8.41], [5.574, 3.387, 9.285], [5.552, 7.486, 3.639], [5.219, 3.048, 0.994], [8.108, 4.307, 9.737], [9.683, 7.604, 2.128], [3.662, 1.658, 4.209], [0.94, 1.216, 2.702], [4.299, 10.185, 1.27], [3.199, 8.481, 5.982], [9.085, 1.817, 3.243], [7.209, 4.243, 7.195], [10.406, 5.811, 5.944], [1.104, 6.553, 2.54], [4.02, 6.89, 1.27], [4.336, 3.412, 6.375], [10.435, 4.15, 2.607], [1.884, 4.442, 6.318], [3.098, 1.858, 1.635], [2.72, 4.271, 1.22], [5.807, 8.467, 6.455], [0.607, 7.928, 4.952], [7.87, 8.179, 9.707], [3.191, 8.085, 9.619], [6.133, 5.638, 0.241], [3.813, 5.165, 9.428], [10.671, 1.049, 8.821], [1.969, 10.231, 10.282], [6.82, 10.374, 3.865], [7.058, 7.743, 1.746], [0.911, 2.463, 4.999], [5.891, 2.235, 3.417], [1.766, 2.694, 10.068], [6.029, 5.834, 5.795], [7.934, 1.975, 0.187], [8.808, 3.755, 5.235], [8.264, 1.68, 8.322], [2.372, 1.546, 6.945], [4.989, 10.153, 8.625], [3.135, 6.603, 4.433], [2.026, 9.995, 7.838], [8.78, 6.424, 0.234], [4.348, 10.096, 3.773], [10.423, 1.656, 0.537], [7.443, 10.085, 1.26], [8.461, 7.638, 5.467], [10.656, 4.185, 0.11], [0.68, 7.101, 10.588], [1.038, 7.384, 7.664], [7.634, 4.086, 1.757]], "Ta": [[2.873, 10.313, 6.186], [4.826, 7.294, 5.425], [4.603, 6.716, 10.282], [3.955, 9.921, 10.184], [9.441, 0.118, 7.623], [0.294, 8.399, 3.141], [5.604, 0.758, 4.663], [4.275, 3.025, 2.763]], "Ti": [[7.853, 6.203, 9.396], [2.785, 2.928, 5.569], [6.85, 3.421, 0.005], [8.49, 8.428, 0.644], [7.948, 2.607, 6.769], [8.786, 3.713, 3.186]], "Zr": [[1.046, 2.821, 1.392], [9.636, 2.795, 9.748], [10.586, 0.806, 4.499], [2.985, 5.811, 2.622], [3.775, 3.181, 10.372], [9.979, 7.992, 6.618], [9.08, 0.473, 1.527], [1.904, 6.496, 6.116], [5.88, 9.269, 2.441], [10.715, 3.805, 6.18], [5.191, 4.754, 7.581], [6.396, 8.824, 8.344]]}}, "run_times": ["melt and quench on the learned potential PET-MAD-S 1.6 (with VASP's single points, to correct its pressure), 6 runs (99 to 102 atoms): 8,467 to 10,363 s each on 4 vCPUs (AMD EPYC).", "r²SCAN+rVV10 relaxation in VASP, 6 runs (99 to 102 atoms): 965 to 3,330 s each on 16 vCPUs (AMD EPYC).", "r²SCAN response to a field in VASP, 4 runs (99 to 102 atoms): 1,936 to 3,103 s each on 16 vCPUs (AMD EPYC).", "r²SCAN+rVV10 force constants in VASP, 4 runs (99 to 102 atoms): 523 to 847 s each on 16 vCPUs (AMD EPYC, Intel Xeon).", "r²SCAN+rVV10 elastic constants in VASP, 6 runs (99 to 102 atoms): 1,116 to 2,009 s each on 16 vCPUs (AMD EPYC, Intel Xeon).", "HSE06 levels in VASP, 4 runs (99 to 102 atoms): 217 to 370 s each on 16 vCPUs (AMD EPYC, Intel Xeon).", "r²SCAN optical spectrum in VASP, 4 runs (99 to 102 atoms): 665 to 1,601 s each on 16 vCPUs (AMD EPYC, Intel Xeon).", "r²SCAN response to a field in VASP (again, by damped steps, as the Born charges had missed their sum rule) (99 atoms): 2,798 s on 16 vCPUs (AMD EPYC)."]}